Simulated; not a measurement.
{"formula": "In2GaF5", "space_group": "C2/c", "property": "point defect", "of": {"defect": "Ga on In's site"}, "method": {"name": "r²SCAN+rVV10 supercell at one k-point, searched from several starting structures in PBEsol, corrected for its size, and set against HSE06's band edges", "program": "VASP 6.6.1, with our DFT code for the band edges and the permittivity, and pydefect 0.10.1 for the correction"}, "notes": ["Charges from +2 to −2 were calculated, in a supercell of 80 atoms whose images lie 10.8 Å apart. There, at one mean-value k-point, away from Γ, VASP relaxed 17 defect structures with PBEsol, and then, with r²SCAN+rVV10, the best at each charge that the defect held. A relaxation stops, often at its first step in the second functional, once it is predicted to gain under 4 meV more in the first or 8 meV in the second, and that gain is counted. One that runs out of steps may have up to 50 meV left. The size correction (after Kumagai and Oba) uses a static permittivity of 12 to 40 by axis.", "An electron that might trap itself beside it wasn't sought. Only the nearest neighbours are listed, so longer bonds may be left out.", "The remaining notes are on the crystal's structure and ground state.", "The gap of a halide in r²SCAN+rVV10 is typically 25 to 35% too narrow, by our tests."], "caution": "Some of these results are doubtful; see the notes after them.", "structure": {"cell": {"a": 17.785, "b": 4.967, "c": 7.229, "beta": 123.61}, "sites": [["In", "8f", 0.1591, 0.5361, 0.5122], ["Ga", "4a", 0, 0, 0], ["F", "4e", 0, 0.8447, 0.25], ["F", "8f", 0.062, 0.3107, 0.1622], ["F", "8f", 0.111, 0.1574, 0.6039]], "relaxed_in": "r²SCAN+rVV10", "starting_structure": "a calculated one from the Alexandria database"}, "values": {"stable_charges": null, "transition_levels": null, "formation_energy_with_fermi_level_at_valence_band_top_eV": null, "formation_energy_with_fermi_level_in_mid_gap_eV": null}, "ground_state": {"method": "r²SCAN+rVV10", "program": "our DFT code", "energy_above_hull_meV_per_atom": 35, "magnetic_order": "none"}, "notes_on_the_results": {"notes": ["The band edges are HSE06's, by our DFT code, 2.9 eV apart. Aligned by the mean electrostatic potential, HSE06's valence-band top lies 0.22 eV below r²SCAN+rVV10's, and its conduction-band bottom 0.29 eV above r²SCAN+rVV10's, whose gap is 2.39 eV with the supercell's settings. Unless it is said below, a deep level stays put while those edges move, so its depth changes by that edge's shift.", "The defect's levels aren't settled, since at a charge of +2 and −2 the whole cell rearranged. Started from the same rearrangement, the perfect supercell gains nothing that matters in PBEsol, so the rearrangement is the defect's own, and reaches too far for this cell.", "The study goes on without counting those runs of the defect, so none of the numbers below is settled. That leaves no calculated state at a charge of +2, though one there may be stable. It may lie far lower, so any formation energy below may be far too high, and any charge beyond those that were calculated is a guess. As the Fermi level rises through the gap, the defect's charge goes from +1 to 0, then −2. (+1/0) lies 0.67 eV above the valence-band top and 2.24 eV below the conduction-band bottom: its hole traps itself on a single In (one with 2 F neighbours). That comes from the closed shell's own orbital, counted from the band edge, which avoids the self-interaction that spreads such a carrier. This level moves with that edge, so HSE06's shift is no part of its depth. This study doesn't try the perfect crystal, which may trap a hole as deeply by itself. (0/−2) lies 2.56 eV above the valence-band top and 0.35 eV below the conduction-band bottom. It takes more than one electron at once, but there the charge −1 lies 0.01 eV higher, so near that a negative U isn't shown.", "At a charge of 0, it has 3 F at 2.07 to 2.57 Å, where In had 3 F at 2.31 to 2.61 Å, and lies 0.3 Å off the site. At a charge of −2, it has 1 F at 2.27 Å, where In had 3 F at 2.31 to 2.61 Å (of which 2 F are now 3.14 to 3.53 Å away), and lies 1.1 Å off the site, and one In atom has moved 0.8 Å towards the defect's site. At a charge of +1 the defect has the trapped hole. 59% of its orbital is on one In. The In's 2 bonds to F, of 2.33 to 2.42 Å, shorten by between 0.11 and 0.23 Å. The In moves 0.53 Å relative to those neighbours.", "Formation energy, not settled: 0.85 eV with the Fermi level in mid-gap (0.18 eV at the valence-band top and 0.15 eV at the conduction-band bottom), under the conditions of growth that favour the defect most, with chemical potentials, counted from the elements at 0 K, of −0.39 eV for Ga and 0.00 eV for In, in equilibrium with solid GaF₃ from the Materials Project and solid InGaF₆ from Alexandria. These energies put the crystal 35 meV per atom above its competing phases of other formulas, so it is taken as level with them, which narrows the chemical potentials' range or fixes them.", "At a charge of +1 the defect can capture an electron from the conduction-band bottom, which frees 2.24 eV. Its luminescence isn't settled, since its levels aren't, so these numbers are only for information. The atoms then move, by 6.9 amu^½ Å in mass-weighted distance, and give 1.18 eV to phonons, so the emission peaks at 1.06 eV. Of that relaxation, 0.34 eV is the correction for the cell's size, mostly for the ions' polarisation beyond it. The motion and its forces are only those within the cell. By the forces that set off that motion, the phonons' mean energy is 33 meV, and so the Huang–Rhys factor is 35. That makes the band 0.47 eV wide at half its height in the cold, and 0.62 eV at 300 K. The two states' parabolas cross 0.24 eV up, which is the classical barrier to capture without light. Any error in HSE06's gap passes into these energies.", "At a charge of +2 and −2 at least one starting structure didn't settle, or rearranged the whole cell, and is left out.", "These further numbers aren't settled. States at a charge of +2 and −2 aren't counted, since the whole cell rearranged. If they are counted, then by r²SCAN+rVV10's own states, at +2, 0, −1 and −2, without the trapped one, (+2/0) lies 0.49 eV above the valence-band top, and (0/−2) lies 0.48 eV below the conduction-band bottom.", "The remaining notes are on the crystal's structure and ground state.", "The crystal's relaxation moved far from the starting structure."], "on_the_method": {"known_error": "This sort of defect wasn't checked systematically, but donors' levels deeper than 0.1 eV were 0.4 eV from measured ones on average, and anion vacancies' 0.6 eV; formation energies were 0.5 eV off for Schottky and Frenkel pairs, nearly all in halides, and a like calculation of neutral oxygen vacancies was 0.8 eV off."}}, "run_times": {"this_property": ["Our DFT code, r²SCAN single point (16 atoms, 50 k-points): 10 s on 4 vCPUs (AMD EPYC).", "Our DFT code, r²SCAN single point (16 atoms, 160 k-points): 9 s on 16 vCPUs (AMD EPYC).", "Our DFT code, r²SCAN single point with band energies (16 atoms, 50 k-points, bands at 102 k-points): 12 s on 16 vCPUs (AMD EPYC).", "Our DFT code, r²SCAN single point with band energies, 2 runs (16 atoms, 50 k-points): 13 s (bands at 17 k-points) and 16 s (bands at 31 k-points) on 4 vCPUs (AMD EPYC).", "Our DFT code, HSE06 single point with band energies (16 atoms, 50 k-points, bands at 4 k-points): 2.8 min on 16 vCPUs (AMD EPYC).", "Our DFT code, r²SCAN single point with band energies (16 atoms, 72 k-points, bands at 4 k-points): 13 s on 4 vCPUs (AMD EPYC).", "Our DFT code, r²SCAN DFPT Γ-point phonons, permittivity and Born charges with their ground state (16 atoms, 72 k-points, further k-points of its own for the field's response): 65 s on 16 vCPUs (AMD EPYC).", "pydefect, finite-size charge corrections, 19 runs: 2 to 5 s each on 4 vCPUs (AMD EPYC), summing to 51 s.", "Its runs, timed or not, include those on the perfect crystal, and any on an element, but not those behind its hull of competing phases."]}}